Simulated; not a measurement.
{"fragment": "Ir(cyclo[CH2CHCHCHCHCH])(EtCp)", "formula": "IrC13H16", "abbreviations": {"EtCp": "ethylcyclopentadienyl, C7H9"}, "face": "Ir(111)", "about": "Part of a network of reactions for the thermal atomic layer deposition of Ir on itself. The slab was cut from the crystal at rev-vdW-DF2's lattice (a = 3.859 Å), and is 11.1 Å thick, with its lowest 67% of atoms held. In rev-vdW-DF2's tests of this slab with Cl, CO and an adatom, a finer k-mesh than the energies' moved an energy of adsorption by up to 0.02 eV (1.0%), a wider cell (where the site was the same) by 0.05 eV (2.3%), and more held layers by 0.06 eV (2.9%), where the percentages are of those energies' mean size.", "method": "Plane-wave PAW DFT. rev-vdW-DF2 made the structures and vibrations, from starts that learned potentials proposed, and r²SCAN+rVV10, optB88-vdW and RPBE are single points on those structures. optB88-vdW is close kin to rev-vdW-DF2, so their agreement shows little, and RPBE has no dispersion, so it binds large fragments too weakly. A star marks what is adsorbed. Each fragment is alone in its cell on a clean face, where a film that grows is crowded and rough. Energies are electronic, with no zero-point energy unless they say so. The slab is Ir150, with its lowest 100 atoms held, in a cell of 1.61 nm² by 30 Å, with a dipole correction. Its k-mesh is 2×2 shifted for structures and 3×3 shifted for energies, which are extrapolated from a Gaussian smearing of 0.2 eV. Each energy had a search for lower electronic states. rev-vdW-DF2's also tested for a magnet, and the other methods have spin only where it found one. Free molecules and solids were relaxed in rev-vdW-DF2 too, in cells and meshes of their own, and each method has one cutoff for them and the slab. Atoms count as bonded within 1.22 times the sum of their covalent radii plus 0.1 Å, and hollows of different stacking aren't told apart. Wavenumbers are with the slab held still, so by the reduced mass the stretch of a bond to one of its atoms is too low, by up to about half where that atom is much the lighter.", "search": "The learned potential PET-MAD relaxed 112 starts, which were made by docking it at random sites. It then tried 96 changes to the lowest. Another learned potential relaxed 144 more starts. DFT relaxed 5 of the proposed structures. Its state came from none of those searches' starts, but from a second search or a saddle's descent.", "known_errors": ["Against 9 binding energies of H, O and small molecules on Ru, Rh and Ir, derived from measurements, the mean absolute error was 0.33 eV (29% of the mean size) in rev-vdW-DF2, 0.49 (43%) in r²SCAN+rVV10, 0.33 (29%) in optB88-vdW and 0.29 (25%) in RPBE. In rev-vdW-DF2, all of them were too strong. RPBE's error is mostly that of NH₃ and two alkanes, which it binds too weakly or not at all. In rev-vdW-DF2, 7 differences between them of over 0.2 eV (0.61 on average) were 25% off, and 100% had the right sign. So rev-vdW-DF2 missed our pass mark (0.2 eV and 25%, with differences under 50% off and 85% right in sign). Trends between faces are barely tested. No measured case had a halogen, a precursor or a large ligand, or was on Mo or a compound.", "In all 26 whole reactions that were checked against tabulated enthalpies (of metal halides, carbonyls and RuO₄), all four methods put the way from the gaseous precursor to the film too far uphill, by a mean 1.6 to 1.9 eV a molecule (47% to 57% of the mean size). Their spread doesn't show this error, and how it's shared among the steps is unknown.", "A random 75 early fragments were searched again, about three times as hard and from another seed. In rev-vdW-DF2 that found a state over 0.1 eV lower (3% of a mean formation energy) in 6 of them, by at most 0.8 eV. The larger ones among them had had about 50 to 65 starts on PET-MAD, where later ones have 112."], "first_starts_that_became_something_else_on_PET-MAD": {"Ir(cyclo[C(CH2CH3)CHCCHCH])(cyclo[CH2CHCHCHCHCH])* + H*": 7, "Ir(cyclo[C(CH2CH3)CCHCHCH])(cyclo[CH2CHCHCHCHCH])* + H*": 5, "Ir(cyclo[CCHCH2CHCHCH])(EtCp)* + H*": 3, "Ir(cyclo[CH2CHCHCHCHCH])(CH3CH2C(C)CHCHC)* + 2 H*": 1, "others": 4}, "formation_energy_eV": {"reaction": "Ir(solid) + 13 CH4(g) → Ir(cyclo[CH2CHCHCHCHCH])(EtCp)* + 18 H2(g)", "rev-vdW-DF2": 10.73, "r²SCAN+rVV10": 11.86, "optB88-vdW": 10.76, "RPBE": 15.27, "range": "4.54 eV, 37% of their mean size (1.13 eV without RPBE)", "signs": "agree"}, "in_rev-vdW-DF2": {"bonded": "Ir to 3 Ir; C to 1 Ir (×4)", "bonds_to_the_slab_Å": {"Ir1–Ir(s)": [2.56, 2.73, 2.75], "C18–Ir(s)": [2.2], "C20–Ir(s)": [2.2], "C22–Ir(s)": [2.15], "C27–Ir(s)": [2.12]}, "own_bonds_Å": {"C2–C6": 1.53, "Ir1–C9": 2.29, "C6–C9": 1.49, "Ir1–C10": 2.2, "C9–C10": 1.43, "Ir1–C12": 2.2, "C10–C12": 1.45, "Ir1–C14": 2.25, "C12–C14": 1.43, "Ir1–C16": 2.3, "C9–C16": 1.44, "C14–C16": 1.43, "C18–C20": 1.44, "C20–C22": 1.49, "C22–C24": 1.52, "C24–C27": 1.53, "Ir1–C29": 2.2, "C18–C29": 1.51, "C27–C29": 1.52}, "bader_charge_e": 0.12, "bader_charges_e": {"Ir1": 0.34, "C2": 0.02, "C6": 0.06, "C9": -0.05, "C10": -0.1, "C12": -0.09, "C14": -0.07, "C16": -0.09, "C18": -0.07, "C20": -0.09, "C22": -0.08, "C24": 0.04, "C27": -0.09, "C29": -0.08}, "work_function_eV": {"clean": 5.75, "with_it": 4.31}, "d_band_centre_of_the_bonded_atoms_when_clean_eV": -2.13, "largest_move_of_a_slab_atom_Å": 0.19, "wavenumbers_cm-1": "38 52 70 74 94 111 133 139 147 223 227 231 246 295 319 333 347 354 414 417 444 538 542 546 552 577 617 631 756 791 806 812 818 830 840 864 877 886 889 898 920 969 971 974 999 1028 1030 1041 1044 1046 1052 1063 1103 1125 1145 1186 1194 1208 1243 1246 1285 1295 1296 1331 1340 1354 1358 1363 1376 1400 1404 1436 1445 1456 2805 2839 2882 2895 2919 2933 2952 2982 2991 3012 3015 3026 3116 3133 3141 3151", "poses_and_their_eV_above_it_on_the_structures_mesh": [["Ir to 3 Ir; C to 1 Ir (×4)", 0.0], ["Ir to 3 Ir; C to 1 Ir (×5)", 0.11], ["Ir to 3 Ir; C to 1 Ir (×5)", 0.15], ["Ir to 3 Ir; C to 1 Ir (×6)", 0.15], ["Ir to 3 Ir; C to 1 Ir (×6)", 0.17]], "structure_Å": "Ir1 0.00 0.00 2.19; C2 -3.20 1.64 3.77; H3 -3.28 0.90 2.96; H4 -4.06 2.31 3.70; H5 -3.27 1.11 4.74; C6 -1.90 2.43 3.65; H7 -1.90 3.03 2.72; H8 -1.82 3.17 4.48; C9 -0.65 1.61 3.68; C10 -0.46 0.34 4.32; H11 -1.24 -0.22 4.84; C12 0.93 -0.05 4.19; H13 1.39 -0.95 4.58; C14 1.59 0.98 3.45; H15 2.63 0.98 3.15; C16 0.63 2.00 3.15; H17 0.83 2.92 2.61; C18 -2.06 -2.52 2.28; H19 -2.86 -1.88 2.65; C20 -2.35 -3.92 2.20; H21 -3.36 -4.24 2.49; C22 -1.30 -4.97 2.18; H23 -1.64 -5.90 2.66; C24 0.03 -4.47 2.72; H25 -0.04 -4.40 3.84; H26 0.84 -5.18 2.51; C27 0.36 -3.09 2.16; H28 1.38 -2.79 2.47; C29 -0.66 -2.06 2.61; H30 -0.64 -2.04 3.73; Ir(s) -1.16 -0.68 0.02; Ir(s) 1.61 -0.71 0.08; Ir(s) 0.24 1.65 0.03; Ir(s) -2.51 -3.04 0.18; Ir(s) -1.14 -5.45 0.09; Ir(s) 0.30 -3.10 0.04"}, "notes_on_the_results": {"doubts": ["It has a ring that lies on the slab, and holds its Ir by only one carbon, so it's well on the way to splitting."]}, "run_times": ["a search for a fragment's poses with the learned potential PET-MAD (180 atoms): 1,569 s on 16 vCPUs (AMD EPYC).", "relaxations with a learned potential, and not DFT (180 atoms): 39 s on one shared H100.", "rev-vdW-DF2 relaxation of a slab, 6 runs (150 to 180 atoms): 177 to 953 s each on 16 vCPUs (AMD EPYC, Intel Xeon).", "a run of the DFT code that needed more memory, 2 runs (150 to 180 atoms): 260 to 1,160 s each on 16 vCPUs (AMD EPYC, Intel Xeon).", "rev-vdW-DF2 single point on a slab, with a search for lower electronic states, 2 runs (150 to 180 atoms): 849 to 962 s each on 32 vCPUs (AMD EPYC, Intel Xeon).", "r²SCAN+rVV10 single point on a slab, with a search for lower electronic states, 2 runs (150 to 180 atoms): 475 to 1,669 s each on 16 vCPUs (AMD EPYC, Intel Xeon).", "optB88-vdW single point on a slab, with a search for lower electronic states, 2 runs (150 to 180 atoms): 189 to 249 s each on 16 vCPUs (AMD EPYC).", "RPBE single point on a slab, with a search for lower electronic states, 2 runs (150 to 180 atoms): 123 to 348 s each on 16 vCPUs (AMD EPYC, Intel Xeon).", "rev-vdW-DF2 single point on a slab, with a search for lower electronic states (150 atoms): 111 s on 16 vCPUs (AMD EPYC).", "rev-vdW-DF2 force constants of an adsorbate by finite differences in the DFT code, 5 runs (180 atoms): 2,012 to 6,384 s each on 16 vCPUs (AMD EPYC, Intel Xeon)."]}